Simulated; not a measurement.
{"formula": "EuF3", "space_group": "Pnma", "property": "relaxed structure and ground state", "method": {"name": "vdW-DF-cx", "program": "VASP 6.6.1", "in_general": "The crystal is relaxed with density functional theory in VASP, a plane-wave PAW code, using vdW-DF-cx, a nonlocal van der Waals functional, with spin. DFT starts from a learned potential's guess (PET-MAD or PET-OMat) where that lies near the starting structure, and from the starting structure too where the guess goes far. A few collinear magnetic orders are tried wherever a moment survives, and the relaxation keeps the starting symmetry unless such an order lowers it. All this is at 0 K, for perfectly ordered crystals, without zero-point energy, spin–orbit coupling or a Hubbard U. VASP gives the energies, forces and stresses, and our own optimiser moves the atoms and the cell, with the stress corrected for the finite cutoff.", "caveats": ["The ground state's runs didn't search the filling of the open d or f shell, so a state of lower energy, perhaps with a gap, may have been missed."]}, "caution": "Some of these results are doubtful; see the notes after them.", "structure": {"cell": {"a": 6.626, "b": 7.023, "c": 4.372}, "sites": [["Eu", "4c", 0.1338, 0.25, 0.0611], ["F", "4c", 0.4821, 0.25, 0.9258], ["F", "8d", 0.1654, 0.5658, 0.896]], "relaxed_in": "vdW-DF-cx", "starting_structure": "a measured one from the Crystallography Open Database", "before_relaxation": {"space_group": "Pnma", "cell": {"a": 6.616, "b": 7.013, "c": 4.392}, "sites": [["Eu", "4c", 0.135, 0.25, 0.063], ["F", "4c", 0.478, 0.25, 0.924], ["F", "8d", 0.171, 0.565, 0.893]]}}, "values": {"volume_Å3_per_atom": 12.72, "density_g_per_cm3": 6.82, "formation_energy_eV_per_atom": -3.733, "band_gap_eV": 0.0, "magnetic_order": "ferromagnetic", "net_spin_moment_μB_per_formula_unit": 6.0, "largest_atomic_spin_moment_μB": 5.94}, "measured": ["Measured at an unlisted temperature: a = 6.616 Å, b = 7.013 Å and c = 4.392 Å (Journal of Alloys and Compounds 347, 1, 2002; COD 1532444). The relaxed volume is 0.2% smaller. In the measured cell, the relaxed fractional coordinates put every atom within 0.04 Å of its measured place."], "notes_on_the_results": {"notes": ["Relaxed EuF₃: space group Pnma, 16 atoms in the primitive cell, 12.72 Å³ per atom, 6.82 g/cm³", "Neighbours: Eu has 9 F at 2.34 to 2.46 Å. F1 has 3 Eu (1 at 2.35, 1 at 2.38 and 1 at 2.46 Å). F2 has 3 Eu (1 at 2.34, 1 at 2.36 and 1 at 2.37 Å). The shortest Eu–Eu distance is 3.70 Å.", "Formation energy: −3.733 eV per atom, from bcc Eu (space group Im-3m, antiferromagnetic in vdW-DF-cx) and F₂ molecules.", "A moment of about 6 μB marks Eu as trivalent, or nearly so. The real trivalent ion has no moment in its ground state, since its orbital moment, which is left out here, cancels its spin. Functionals also tend to put its one empty majority-spin 4f level too low, which can make a gap far too narrow.", "Magnetism: ferromagnetic, with a net moment of 6.00 μB per formula unit (μ₀M = 1.375 T). The moments within atomic spheres, whose radii are about 0.4 of each atom's shortest bond and so grow with it, are Eu 5.94, F2 −0.03 μB.", "This is the lowest state found from 13 collinear starts. On the structure relaxed from parallel spins, rougher runs with fewer k-points give the states these energies in meV per Eu, by the share of Eu–Eu pairs that are opposed: parallel, 0; half at 3.70 Å, 1/4 at 3.97 Å, none at 4.37 Å and 1/4 at 4.41 Å, +15.6; all at 3.70 Å, all at 3.97 Å, none at 4.37 Å and none at 4.41 Å, +19.2; none at 3.70 Å, half at 3.97 Å, none at 4.37 Å and half at 4.41 Å, +21. With each relaxed and with the full k-points, the best other state of short period lies 19.0 meV per Eu higher. An order that turns over less often, as with two layers up and two down, or unevenly, as with one spin in four, lies closer to parallel spins, at +15.6 meV per Eu in the rougher runs, but isn't counted as the best other state. The list leaves out further states, from +28 up.", "Band gap (vdW-DF-cx): none, as the valence and conduction bands overlap, by at least 0.06 eV. The density of states at the Fermi level, averaged over about 0.1 eV, is 2.54 per eV per atom. Its spin polarisation is 100%, in favour of the majority spin. It is a half-metal: the minority spin has a gap of 5.25 eV, with the Fermi level 1.19 eV above the gap's lower edge. But vdW-DF-cx puts europium's filled 4f states too high, which often closes a gap, and makes what is said of the two spins unreliable. The electrons here nearly fill whole bands, so the real crystal may well be a semiconductor."], "on_the_method": {"caveats": ["A moment of about 6 μB marks Eu as trivalent, or nearly so. The real trivalent ion has no moment in its ground state, since its orbital moment, which is left out here, cancels its spin. Functionals also tend to put its one empty majority-spin 4f level too low, which can make a gap far too narrow.", "The density of states at the Fermi level, averaged over about 0.1 eV, is 2.54 per eV per atom. Its spin polarisation is 100%, in favour of the majority spin. It is a half-metal: the minority spin has a gap of 5.25 eV, with the Fermi level 1.19 eV above the gap's lower edge. But vdW-DF-cx puts europium's filled 4f states too high, which often closes a gap, and makes what is said of the two spins unreliable."]}}, "run_times": {"this_calculation": ["VASP, vdW-DF-cx single point, 18 runs (spin-polarised): from 77 s (16 atoms, 24 k-points, light settings) to 7.3 h (64 atoms, 20 k-points, light settings) on 32 vCPUs, summing to 16 h.", "The learned potential PET-OMat, finite-difference Hessian to precondition DFT's relaxation, 3 runs (16 atoms): 10 to 11 s each on 4 vCPUs, summing to 31 s.", "VASP, vdW-DF-cx relaxation, 3 runs (16 atoms, spin-polarised): from 7.5 min (90 k-points, 3 steps) to 15 min (90 k-points, 6 steps) on 32 vCPUs, summing to 36 min.", "VASP, vdW-DF-cx single point with band energies (16 atoms, 224 k-points, bands at 156 k-points, spin-polarised): 12 min on 32 vCPUs (Intel Xeon).", "Together these used 529 vCPU-hours."]}}